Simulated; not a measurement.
{"formula": "CuZnCr4Se8", "space_group": "F-43m", "property": "orbital make-up of the electronic states", "method": {"name": "r²SCAN, with Löwdin's projections of the states", "program": "our DFT code", "known_error": "In our tests on 61 crystals, our DFT code and VASP agreed within 0.05 eV on a centre and 1 point on a share nine times in ten, but another choice of orbitals often changes a share by 10 to 60% of itself, and typically moves a centre by 0.1 eV, or by 0.3 for an early metal's d and 0.7 for a metal's p."}, "notes": ["Our DFT code projects the states on free atoms' orbitals, made orthogonal by Löwdin's method, and our own script averages over energy, so counts and shares are approximate.", "A shell's centre is the mean energy of the middle 80% of its filled states, over all its element's atoms, and its marks are the means around their 10% and 90% points. Its count includes its share of the bonds, so a formally empty shell has one too.", "In our tests against measurement (in arXiv:1505.05245 and arXiv:2007.11150), r²SCAN put the d states of Zn and Cd 1.6 to 3.2 eV too high.", "Energies are from the Fermi level, and states are counted down to −12 eV, or −17 for Zn 3d, Cr 3d and Se 4p. A shell may have gaps between its marks, so its centre is a mean and needn't be a level. Weight in a distant band can pull a mark far out, and the centre too.", "Densities of states are of both spins, and are converged to about 5%, except beside narrow peaks and in dips. Those at the Fermi level are averaged over about 0.1 eV, so beside a steep edge they take in its tail.", "The rest of the states lies in shells that aren't named, such as most elements' outer s, or in no orbital, as between the atoms. Most metals' empty p shells aren't projected on, so their neighbours' counts and shares take in part of that weight.", "These states are calculated without spin–orbit coupling, which would split Se 4p.", "The remaining notes are on the crystal's structure and ground state.", "Without a U, r²SCAN can turn an insulating sulfide or selenide with moments into a metal, as r²SCAN did GaV₄S₈ in our tests, though most such metals had no gap in HSE06 either.", "r²SCAN can give a metal moments that are too large, or that the real one lacks, and can choose the wrong order."], "values": {"filled_shells": {"Cu 3d": {"electrons_per_atom": 9.7, "centre_eV": -2.02, "lower_mark_eV": -3.5, "upper_mark_eV": -0.8}, "Zn 3d": {"electrons_per_atom": 10.0, "centre_eV": -7.08, "lower_mark_eV": -7.2, "upper_mark_eV": -6.7}, "Cr 3d": {"electrons_per_atom": 4.7, "centre_eV": -2.13, "lower_mark_eV": -4.7, "upper_mark_eV": -0.9}, "Se 4p": {"electrons_per_atom": 4.7, "centre_eV": -2.97, "lower_mark_eV": -5.1, "upper_mark_eV": -0.9}}, "states_at_the_fermi_level_per_eV_per_atom": 0.36, "mean_states_per_eV_per_atom_in_ranges_from_the_fermi_level": {"−1.5 to 0 eV": 0.83, "−0.3 to 0 eV": 0.37, "0 to 0.3 eV": 0.22, "0 to 1.5 eV": 0.12}, "shares_at_the_fermi_level_percent": {"Se 4p": 67, "Cr 3d": 19, "Cu 3d": 11, "the rest": 3}, "states_at_the_fermi_level_per_eV_per_atom_of_its_element": {"Cu 3d": 0.54, "Zn 3d": 0.017, "Cr 3d": 0.23, "Se 4p": 0.42}}, "structure": {"cell": {"a": 10.459}, "sites": [["Cu", "4a", 0, 0, 0], ["Zn", "4c", 0.25, 0.25, 0.25], ["Cr", "16e", 0.6265, 0.6265, 0.6265], ["Se", "16e", 0.3843, 0.3843, 0.3843], ["Se", "16e", 0.8677, 0.8677, 0.8677]], "relaxed_in": "r²SCAN", "starting_structure": "a calculated one from the Materials Project"}, "ground_state": {"method": "r²SCAN", "program": "our DFT code", "energy_above_hull_meV_per_atom": 5, "magnetic_order": "ferromagnetic"}, "notes_on_the_results": {"notes": ["Within 1.5 eV of the Fermi level the density of states, per eV and atom and averaged over about 0.1 eV, is highest (1.83) at −1.30 eV. It stays above half of that from −2.48 to −1.07 eV, which reaches beyond those 1.5 eV. Unaveraged, it is under 0.002, as in a gap or a very light band, from about +0.38 to +0.98 eV.", "The remaining notes are on the crystal's structure and ground state.", "The ground state's Fermi level lies about 0.3 eV below a gap of about 0.6 eV, with 1 hole between them for every 14 atoms."]}, "run_times": {"this_property": ["Our DFT code, r²SCAN single point with density of states (14 atoms, 6×6×6 k-mesh, 11×11×11 k-mesh for the density of states, spin-polarised): 66 s on 16 vCPUs (AMD EPYC)."]}}